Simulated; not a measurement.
{"formula": "ZrS2", "space_group": "P-3m1", "property": "electric field gradients and quadrupole couplings", "method": {"name": "r²SCAN+rVV10", "program": "dft", "known_error": "In our tests on 74 crystals, 83 quadrupole couplings of various elements lay typically 10% from the measured ones, and within 25% four times in five, though small ones can be far off."}, "notes": ["The gradients are for atoms at rest. Vzz is the tensor's principal value of largest size. A coupling is the size of eQVzz/h, for the isotope's tabulated quadrupole moment Q (Stone, IAEA, INDC(NDS)-0833, 2021).", "The remaining notes are on the crystal's structure and ground state.", "The gap in r²SCAN+rVV10 is typically 20 to 30% too narrow, by our tests."], "structure": {"cell": {"a": 3.674, "c": 5.86}, "sites": [["Zr", "1a", 0, 0, 0], ["S", "2d", "1/3", "2/3", 0.2462]], "relaxed_in": "r²SCAN+rVV10", "starting_structure": "a calculated one from the Materials Project"}, "values": {"sites": {"Zr": {"Vzz_1e21_V_per_m2": -0.56, "asymmetry": 0.0, "isotope": "91Zr", "quadrupole_coupling_size_MHz": 2.39, "highest_NQR_line_MHz": 0.716}, "S": {"Vzz_1e21_V_per_m2": -0.088, "asymmetry": 0.0, "Vzz_axis": "along c", "isotope": "33S", "quadrupole_coupling_size_MHz": 0.148, "highest_NQR_line_MHz": 0.074}}}, "ground_state": {"method": "r²SCAN+rVV10", "program": "dft", "energy_above_hull_meV_per_atom": 0, "magnetic_order": "none"}, "notes_on_the_results": {"notes": ["By Löwdin's projections, S's p orbital along the axis of Vzz holds 1.56 electrons, and the two across it 1.54 each on average. These counts move charge from anions to cations, so they compare only between sites with like neighbours, and to about 0.03 electron. So small an imbalance says little about the gradient."]}, "run_times": {"this_property": ["r²SCAN+rVV10 single point with electric field gradients (3 atoms, 700 k-points): 3 s on 4 vCPUs (AMD EPYC).", "r²SCAN+rVV10 single point (3 atoms, 700 k-points): 3 s on 4 vCPUs (AMD EPYC).", "Together these used 24 vCPU-seconds."]}}